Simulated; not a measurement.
{"formula": "LiBa2Cu3O6", "space_group": "Fmmm", "property": "electric field gradients and quadrupole couplings", "method": {"name": "r²SCAN", "program": "dft", "known_error": "In our tests on 74 crystals, none a known magnet or with a U, 83 quadrupole couplings lay typically 10% from the measured ones, but small ones can be far off, and in four salts with nearly degenerate d orbitals Fe's Mössbauer splittings were mostly 1.6 to 3 times too large."}, "notes": ["The gradients are for atoms at rest. Vzz is the tensor's principal value of largest size. A coupling is the size of eQVzz/h, for the isotope's tabulated quadrupole moment Q (Stone, IAEA, INDC(NDS)-0833, 2021). A site's number counts its element's sites in the structure's order.", "The gradients are those of the magnetic state, whose order, uneven filling of the orbitals or slight distortion can give a site a gradient or an asymmetry that the structure's symmetry forbids. Where it makes a site's atoms differ, the largest is given. An NQR line leaves out the hyperfine field of that order, which would split it.", "The remaining notes are on the crystal's structure and ground state.", "r²SCAN can choose the wrong magnetic order, or give one to a crystal that really has none."], "caution": "Some of these results are doubtful; see the notes after them.", "values": {"sites": {"Li": {"Vzz_1e21_V_per_m2": -0.08, "asymmetry": 0.43, "isotope": "7Li", "quadrupole_coupling_size_MHz": 0.077, "highest_NQR_line_MHz": 0.04}, "Ba1": {"Vzz_1e21_V_per_m2": 2.96, "asymmetry": 0.57, "isotope": "137Ba", "quadrupole_coupling_size_MHz": 16.9, "highest_NQR_line_MHz": 8.89}, "Ba2": {"Vzz_1e21_V_per_m2": 2.17, "asymmetry": 0.63, "isotope": "137Ba", "quadrupole_coupling_size_MHz": 12.4, "highest_NQR_line_MHz": 6.58}, "Cu1": {"Vzz_1e21_V_per_m2": -8.08, "asymmetry": 0.14, "Vzz_axis": "along a", "isotope": "63Cu", "quadrupole_coupling_size_MHz": 43.0, "highest_NQR_line_MHz": 21.6}, "Cu2": {"Vzz_1e21_V_per_m2": -1.64, "asymmetry": 0.69, "Vzz_axis": "at 43° to its shortest bond (to O)", "isotope": "63Cu", "quadrupole_coupling_size_MHz": 8.74, "highest_NQR_line_MHz": 4.7}, "O1": {"Vzz_1e21_V_per_m2": -5.13, "asymmetry": 0.05, "isotope": "17O", "quadrupole_coupling_size_MHz": 3.18, "highest_NQR_line_MHz": 0.952}, "O2": {"Vzz_1e21_V_per_m2": 9.24, "asymmetry": 0.95, "isotope": "17O", "quadrupole_coupling_size_MHz": 5.72, "highest_NQR_line_MHz": 1.52}}}, "structure": {"cell": {"a": 8.256, "b": 11.451, "c": 13.998}, "sites": [["Li", "8i", 0, 0, 0.1662], ["Ba", "8f", 0.25, 0.25, 0.25], ["Ba", "8h", 0, 0.2696, 0], ["Cu", "8g", 0.1802, 0, 0], ["Cu", "16n", 0.1565, 0, 0.347], ["O", "16m", 0, 0.114, 0.3074], ["O", "32p", 0.1902, 0.1091, 0.0954]], "relaxed_in": "r²SCAN", "starting_structure": "a measured one from the Crystallography Open Database"}, "ground_state": {"method": "r²SCAN", "program": "dft", "energy_above_hull_meV_per_atom": 0, "magnetic_order": "antiferromagnetic"}, "notes_on_the_results": {"notes": ["By Löwdin's projections, Cu1's d orbitals hold 9.19 electrons, and dxy + dx²−y² − (dxz + dyz)/2 − dz² is −0.63, with z along the axis of Vzz; Cu2's d orbitals hold 9.34 electrons, and dxy + dx²−y² − (dxz + dyz)/2 − dz² is +0.23, with z along the axis of Vzz. These counts move charge from anions to cations, so they compare only between sites with like neighbours, and to about 0.03 electron. A positive imbalance makes Vzz more positive, but uneven p orbitals, which aren't counted, often outweigh it.", "Where the asymmetry is near 1, Vzz's sign and axis say little.", "The remaining notes are on the crystal's structure and ground state.", "Without a U, the gap in r²SCAN of a compound with moments on an open d shell can be several times too narrow."]}, "run_times": {"this_property": ["r²SCAN single point with electric field gradients (48 atoms, 64 k-points, spin-polarised): 48 s on 16 vCPUs (AMD EPYC).", "r²SCAN single point (48 atoms, 64 k-points, spin-polarised): 76 s on 16 vCPUs (AMD EPYC).", "Together these used 33 vCPU-minutes."]}}